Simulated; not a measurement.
{"formula": "PaSnN", "space_group": "P4/nmm", "property": "orbital make-up of the electronic states", "method": {"name": "r²SCAN, with Löwdin's projections of the states", "program": "our DFT code", "known_error": "In our tests on 61 crystals, our DFT code and VASP agreed within 0.05 eV on a centre and 1 point on a share nine times in ten, but another choice of orbitals often changes a share by 10 to 60% of itself, and typically moves a centre by 0.1 eV, or by 0.3 for an early metal's d and 0.7 for a metal's p."}, "notes": ["Our DFT code projects the states on free atoms' orbitals, made orthogonal by Löwdin's method, and our own script averages over energy, so counts and shares are approximate.", "A shell's centre is the mean energy of the middle 80% of its filled states, over all its element's atoms, and its marks are the means around their 10% and 90% points. Its count includes its share of the bonds, so a formally empty shell has one too.", "What a shell has below the lowest energy that is counted, as in the 2s bands of N, O and F, is left out, so its count can be short.", "Energies are from the Fermi level, and states are counted down to −12 eV, or −17 for Sn 5s. A shell may have gaps between its marks, so its centre is a mean and needn't be a level. Weight in a distant band can pull a mark far out, and the centre too.", "In reality the 5f states of Pa are much changed by spin–orbit coupling and by correlation, which are left out, so their figures are only a rough guide.", "Densities of states are of both spins, and are converged to about 5%, except beside narrow peaks and in dips. Those at the Fermi level are averaged over about 0.1 eV, so beside a steep edge they take in its tail.", "The rest of the states lies in shells that aren't named, such as most elements' outer s, or in no orbital, as between the atoms. Most metals' empty p shells aren't projected on, so their neighbours' counts and shares take in part of that weight.", "The d shell of Pa is wide enough to take in part of the neighbours' states, so its weight in the filled states and at the Fermi level can be too high.", "These states are calculated without spin–orbit coupling, which would split Sn 5p.", "The remaining notes are on the crystal's structure and ground state.", "Few compounds of Pa have been made, so a missing competing phase is likelier than usual.", "A partly filled 5f shell has several states in r²SCAN, and a calculation can end in one that is up to 0.1 eV per atom above the lowest, with another gap and another ranking of the magnetic orders. In our tests, r²SCAN's volumes for metals with moments on uranium, plutonium or americium ran from 6% too small to 15% too large.", "The ground state's moments on protactinium are the spins alone, without the orbital moments that spin–orbit coupling brings. The real moments on protactinium, and their order, may be quite different, and in many such metals they vanish.", "DFT can miss strong correlation in the 5f bands of protactinium, so the real states at the Fermi level may be quite different.", "r²SCAN can give a metal moments that are too large, or that the real one lacks, and can choose the wrong order."], "values": {"filled_shells": {"Pa 6d": {"electrons_per_atom": 2.2, "centre_eV": -4.08, "lower_mark_eV": -6.6, "upper_mark_eV": -0.7}, "Pa 5f": {"electrons_per_atom": 1.6, "centre_eV": -2.11, "lower_mark_eV": -4.8, "upper_mark_eV": -0.1}, "Sn 5s": {"electrons_per_atom": 1.4, "centre_eV": -7.04, "lower_mark_eV": -9.6, "upper_mark_eV": -3.3}, "Sn 5p": {"electrons_per_atom": 2.5, "centre_eV": -2.48, "lower_mark_eV": -7.0, "upper_mark_eV": -0.6}, "N 2p": {"electrons_per_atom": 3.7, "centre_eV": -4.34, "lower_mark_eV": -5.3, "upper_mark_eV": -2.9}}, "states_at_the_fermi_level_per_eV_per_atom": 0.76, "mean_states_per_eV_per_atom_in_ranges_from_the_fermi_level": {"−1.5 to 0 eV": 0.48, "−0.3 to 0 eV": 0.81, "0 to 0.3 eV": 0.71, "0 to 1.5 eV": 2.0}, "shares_at_the_fermi_level_percent": {"Pa 5f": 64, "Pa 6d": 17, "Sn 5p": 15, "Sn 5s": 1, "N 2p": 1, "the rest": 2}, "states_at_the_fermi_level_per_eV_per_atom_of_its_element": {"Pa 6d": 0.38, "Pa 5f": 1.46, "Sn 5s": 0.024, "Sn 5p": 0.33, "N 2p": 0.022}}, "structure": {"origin_choice": 2, "cell": {"a": 3.955, "c": 7.805}, "sites": [["Pa", "2c", 0.25, 0.25, 0.1476], ["Sn", "2c", 0.25, 0.25, 0.5829], ["N", "2a", 0.75, 0.25, 0]], "relaxed_in": "r²SCAN", "starting_structure": "a guess, made by putting other elements into another crystal's structure, and relaxing or resizing it with learned potentials"}, "ground_state": {"method": "r²SCAN", "program": "our DFT code", "energy_above_hull_meV_per_atom": 3, "magnetic_order": "ferromagnetic"}, "notes_on_the_results": {"notes": ["Within 1.5 eV of the Fermi level the density of states, per eV and atom and averaged over about 0.1 eV, is highest (3.07) at +1.15 eV. It stays above half of that from +0.43 to +1.48 eV. Within 1.5 eV of the Fermi level it is lowest (0.26) at −0.55 eV."]}, "run_times": {"this_property": ["Our DFT code, r²SCAN single point with density of states (6 atoms, 405 k-points, 2,601-point k-mesh for the density of states, spin-polarised): 29 s on 16 vCPUs (Intel Xeon)."]}}